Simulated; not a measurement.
{"formula": "GeTe", "space_group": "R3m", "property": "a dopant's or impurity's charge states, levels and formation energy", "of": {"defect": "Be on Ge's site"}, "series": ["Guests on Ge's site in GeTe (R3m)", "Be on Ge's site in different crystals"], "results": {"r²SCAN+rVV10": {"method": {"name": "r²SCAN+rVV10 supercell at one k-point, searched from several starting structures in PBEsol, corrected for its size, and set against HSE06's band edges, with the energies of the states that are stable or nearly so from a larger supercell of 100 atoms at four k-points", "program": "VASP 6.6.1 for the supercells and the alignment of the band edges, and our DFT code for the host's permittivities, gap in HSE06 and competing phases, with our own scripts for the search, the relaxations and the size correction", "known_error": "As it's run here, against 16 measured levels of s and p elements on a site (12 in Si or Ge), this method was 0.09 eV off on average, or 7% of the gap (34% at worst), where guessing mid-gap is 31% off. That passed our mark. It gave no value for 2 more. For impurities of all sorts it missed our pass mark in Ge, since it lacked over a fifth of the levels and it often mistook the change from one guest to another: 29 levels were 24% of the gap off on average, and mostly too high. The tests of the method as it's run here weren't blind: the calculation, and our rules for which values count, were refined after results on those cases had been seen, though nothing was fitted to them. Formation energies were checked only for 8 interstitial 3d metals in Si, and were 0.43 eV (16%) from measured ones on average, and mostly too low.", "formation_energies": "They are VASP's, all lowered by 0.01 eV, which is our DFT code's difference from it on single points at a charge of 0, each with its own elements. That is because VASP's PAW files here are lighter."}, "values": {"host_band_gap_in_HSE06_eV": 0.72, "stable_charges": [0], "transition_levels": [], "formation_energy_with_fermi_level_at_valence_band_top_eV": {"0": 0.86, "-1": 1.89, "-2": 2.66}, "formation_energy_with_fermi_level_in_mid_gap_eV": 0.86, "growth_for_these_energies": {"favours_the_defect": "most", "chemical_potentials_from_elements_at_0_K_eV": {"Be": -0.84, "Ge": 0.0}, "in_equilibrium_with": ["solid BeTe from the Materials Project"]}}, "bader_charges": {"method": "Bader's partition of r²SCAN+rVV10's density in our DFT code, on VASP's structures and spins, in units of e. They are usually much smaller than formal charges.", "by_the_cell's_charge": {"0": {"guest": 1.55, "atom_that_it_replaces": 0.39, "nearest_neighbours": [{"element": "Te", "count": 3, "mean_charge": -0.79, "in_the_perfect_crystal": -0.39}]}}}, "second_code": {"method": "Our DFT code repeated the stable states in r²SCAN+rVV10 as single points on VASP's structures and spins, with its own PAW files and its own energies of the elements. It then searched each for a lower electronic state, with the spin free and the atoms held. The structures, the band edges, any change in a larger supercell and any hydrogen-like estimate are taken from the first calculation, so those aren't checked.", "formation_energy_from_the_elements_in_mid_gap": {"VASP_eV": 0.03, "dft_eV": 0.02}, "search_by_charge": {"0": "It found no state more than 0.05 eV lower."}}}, "HSE06": {"method": {"name": "HSE06 supercell at one k-point, with the atoms relaxed from where r²SCAN+rVV10 left them after a search in PBEsol, and corrected for its size, with r²SCAN+rVV10's changes of energy in a larger supercell of 100 atoms at four k-points", "program": "Our DFT code, after the semilocal runs in VASP 6.6.1, with our own scripts for the search, the relaxations and the size correction", "known_error": "As it's run here, against 18 measured levels of s and p elements on a site (13 in Si or Ge), this method was 0.08 eV off on average, or 9% of the gap (36% at worst), and mostly too high, where guessing mid-gap is 32% off. That passed our mark. For impurities of all sorts it missed our pass mark in Ge, since it lacked over a fifth of the levels and it often mistook the change from one guest to another: 30 levels were 24% of the gap off on average, and mostly too high. The tests of the method as it's run here weren't blind: the calculation, and our rules for which values count, were refined after results on those cases had been seen, though nothing was fitted to them."}, "values": {"host_band_gap_eV": 0.72, "stable_charges": [0], "transition_levels": []}}, "DD-RSH-CAM": {"method": {"name": "DD-RSH-CAM supercell at one k-point, with the atoms relaxed from where r²SCAN+rVV10 left them after a search in PBEsol, and corrected for its size, with r²SCAN+rVV10's changes of energy in a larger supercell of 100 atoms at four k-points", "program": "Our DFT code, after the semilocal runs in VASP 6.6.1, with our own scripts for the search, the relaxations and the size correction", "known_error": "As it's run here, against 16 measured levels of s and p elements on a site (13 in Si or Ge), this method was 0.10 eV off on average, or 10% of the gap (42% at worst), and mostly too high, where guessing mid-gap is 31% off. That passed our mark. It gave no value for 2 more. For impurities of all sorts it missed our pass mark in Ge, since it lacked over a fifth of the levels and it often mistook the change from one guest to another: 30 levels were 23% of the gap off on average, and mostly too high. The tests of the method as it's run here weren't blind: the calculation, and our rules for which values count, were refined after results on those cases had been seen, though nothing was fitted to them."}, "values": {"host_band_gap_eV": 0.54, "stable_charges": [0], "transition_levels": []}}}, "agreement": "The functionals r²SCAN+rVV10, HSE06 and DD-RSH-CAM agree that this defect stays neutral, with no donor or acceptor level. These results aren't independent: the hybrids start from r²SCAN+rVV10's structures and spins, or from each other's, and try no other charge, and r²SCAN+rVV10 takes HSE06's band edges.", "formation_energy_from_the_elements_in_mid_gap": {"about": "The guest comes from its element at 0 K, and any atom that it replaces returns to its own, so no compound limits their chemical potentials. The Fermi level is in the middle of HSE06's gap, and each method has its own lowest charge there. The elements have r²SCAN's structures and magnetic orders in each method, but for weak moments and moves worth under 0.05 eV, and any change that r²SCAN found in a larger supercell is added in each. Unless it's noted otherwise, the r²SCAN and rev-vdW-DF2 values are VASP's, shifted by our DFT code's difference from it on single points in r²SCAN. The HSE06 value comes from the same code and supercells as its levels, with no dispersion forces. The rev-vdW-DF2 value comes from single points in VASP on r²SCAN's structures and spins, at each charge within 0.5 eV of the lowest in r²SCAN. HSE06's and rev-vdW-DF2's formation energies haven't been checked against measurements.", "r²SCAN+rVV10": {"program": "VASP, shifted towards our DFT code", "charge": 0, "energy_eV": 0.02}, "HSE06": {"program": "our DFT code", "charge": 0, "energy_eV": -0.02, "by_charge_with_fermi_level_at_valence_band_top_eV": {"0": -0.02}}, "rev-vdW-DF2": {"program": "VASP, shifted towards our DFT code", "charge": 0, "energy_eV": 0.35}, "agreement": {"on_the_sign": "too near zero to tell", "spread_eV": 0.37, "spread_as_percent_of_the_mean_size": 285}}, "explaining_quantities": {"about": "These are for the first supercell, and the charges that came out stable, except those whose energy is only an estimate. Each functional relaxes from the last one's structure, and stops once it's predicted to gain under 8 meV more (16 in r²SCAN, after its first step), so distances may be a few hundredths of an Å off its own minimum, or still the last one's. One k-point can split bonds that should be equal, by as much as 6% for a soft centre in a narrow gap, and so a splitting of that size doesn't show a real distortion. A guest's move off its site may be false too. Orbitals are Kohn–Sham ones at the supercell's one k-point, which misses the band edges, and count from that functional's own valence-band top with no correction for the cell's charge, so they aren't transition levels. The nearest atoms needn't all be bonded.", "host_band_edges_on_r²SCAN+rVV10's_structure_with_the_mean_potentials_aligned": {"r²SCAN+rVV10": {"valence_band_top_eV": 0.0, "conduction_band_bottom_eV": 0.52}, "HSE06": {"valence_band_top_eV": -0.11, "conduction_band_bottom_eV": 0.61}}, "host_static_permittivity_in_r²SCAN_principal_values": [39.2, 105.8, 105.8], "r²SCAN+rVV10": {"moments_and_shares": "within VASP's atomic spheres", "nearest_atoms_of_the_replaced_atom_Å": {"Te": [2.8, 2.86, 2.86, 3.17, 3.18, 3.23]}, "by_charge": {"0": {"nearest_atoms_Å": {"Te": [2.39, 2.39, 2.4], "Ge": [3.56, 3.6, 3.61]}, "guest_off_its_site_Å": 0.98, "largest_move_of_a_host_atom_Å": 0.11, "the_cell's_moment_μB": 0, "highest_filled_orbital": {"eV": -0.42, "percent_on_the_guest": 0}, "lowest_empty_orbital": {"eV": 0.82, "percent_on_the_guest": 4}}}}, "HSE06": {"moments_and_shares": "Hirshfeld's and Voronoi's, in our DFT code", "nearest_atoms_of_the_replaced_atom_Å": {"Te": [2.8, 2.86, 2.86, 3.18, 3.18, 3.23]}, "by_charge": {"0": {"nearest_atoms_Å": {"Te": [2.39, 2.39, 2.4], "Ge": [3.56, 3.6, 3.61]}, "guest_off_its_site_Å": 0.98, "largest_move_of_a_host_atom_Å": 0.1, "the_cell's_moment_μB": 0, "highest_filled_orbital": {"eV": -0.49, "percent_on_the_guest": 1}, "lowest_empty_orbital": {"eV": 1.08, "percent_on_the_guest": 7}}}}, "DD-RSH-CAM": {"moments_and_shares": "Hirshfeld's and Voronoi's, in our DFT code", "nearest_atoms_of_the_replaced_atom_Å": {"Te": [2.81, 2.87, 2.87, 3.17, 3.17, 3.22]}, "by_charge": {"0": {"nearest_atoms_Å": {"Te": [2.4, 2.4, 2.4], "Ge": [3.56, 3.6, 3.61]}, "guest_off_its_site_Å": 0.98, "largest_move_of_a_host_atom_Å": 0.1, "the_cell's_moment_μB": 0, "highest_filled_orbital": {"eV": -0.47, "percent_on_the_guest": 1}, "lowest_empty_orbital": {"eV": 0.84, "percent_on_the_guest": 8}}}}}, "structure": {"host": {"relaxed_in": "r²SCAN+rVV10", "relaxed_by": "our DFT code", "cell": {"a": 4.171, "c": 10.808}, "sites": [["Ge", "3a", 0, 0, 0], ["Te", "3a", 0, 0, 0.4678]], "starting_structure": "a calculated one from the Materials Project"}, "defect_in_r²SCAN+rVV10": {"supercell_vectors_Å": [[0.0, 0.0, -10.808], [10.428, 6.021, -3.603], [0.0, -12.042, -3.603]], "the_16_nearest_atoms_from_the_guest_by_charge_Å": {"0": [["Te", 2.04, -1.18, 0.43], ["Te", 0.0, 2.35, 0.43], ["Te", -2.04, -1.18, 0.47], ["Ge", 2.05, 1.18, 2.66], ["Ge", -0.08, -2.44, 2.65], ["Ge", -2.16, 1.16, 2.65], ["Te", 2.03, 1.17, -3.1], ["Te", -2.12, 1.2, -3.08], ["Te", -0.02, -2.43, -3.08], ["Te", -0.03, -0.02, 4.13], ["Ge", 4.13, 0.0, -1.04], ["Ge", 2.07, 3.57, -1.04], ["Ge", 2.01, -3.63, -1.03], ["Ge", -2.14, 3.56, -1.02], ["Ge", -2.11, -3.65, -1.01], ["Ge", -4.22, 0.0, -1.02]]}}}, "notes": {"on all the methods": ["Charges from +2 to −2 were calculated, in a supercell of 50 atoms whose images lie 10.8 Å apart. There, at one mean-value k-point, away from Γ, VASP relaxed 67 defect structures with PBEsol, and then, with r²SCAN+rVV10, the best at each charge that the defect held. A relaxation stops, often at its first step in the second functional, once it is predicted to gain under 4 meV more in the first or 8 meV in the second (16 after its first step), and that gain is counted. One that runs out of steps may have up to 50 meV left. The size correction (after Kumagai and Oba) uses a static permittivity of 39 to 106 by axis. Of the structures in PBEsol, 36 began from random distortions, at charges of 0, −1 and −2, and 16 of these came to no usable end. Where PBEsol left other forms near the best there, the lowest few were relaxed in r²SCAN+rVV10 too. Last, four in PBEsol began from the best structure of a nearby charge. That stage found no clearly lower state that is counted. Since the first supercell's size can decide between close structures, one more of them, at a charge of 0, was relaxed in r²SCAN+rVV10 in a larger one too. No clearly lower state came of that.", "An electron that might trap itself beside it wasn't sought.", "Only the nearest neighbours are listed, so longer bonds may be left out.", "Every value leaves out spin–orbit coupling, which in r²SCAN+rVV10 narrows the host's gap by 0.10 eV (20%).", "The host was relaxed with its symmetry kept. On a coarser k-mesh that both codes took, VASP's gap with the supercell's PAW files differs from our DFT code's in HSE06 by −0.020 eV (−2.7%), and in DD-RSH-CAM by +0.030 eV (+5.5%).", "DD-RSH-CAM's share of exact exchange comes from the electronic permittivity in r²SCAN, and wasn't made self-consistent. Fitted to the screening in the random-phase approximation on r²SCAN's bands, its inverse range is 1.21 Å⁻¹.", "The search can still miss a lower structure. In 91 settled defects of a random sample, twelve further random starting structures at each charge that they held lowered the least energy at some Fermi level by over 0.1 eV in 11, in r²SCAN's first supercell. The median of those falls was 0.4 eV (17% of the gap), and the largest 1.9 eV. Counting unstable charges too, 27 of 424 states fell by over 0.1 eV. This record's values include no such further random structures.", "To scale any error here, 0.1 eV is 14% of this crystal's gap in HSE06. The tests and other runs of ours that the methods' notes cite mostly used earlier builds of the programs."], "on r²SCAN+rVV10": ["Aligned by the mean electrostatic potential, HSE06's valence-band top lies 0.11 eV below r²SCAN+rVV10's, and its conduction-band bottom 0.09 eV above r²SCAN+rVV10's, whose gap is 0.52 eV with the supercell's settings. Unless it is said below, a deep level stays put while those edges move, so its depth changes by that edge's shift.", "With r²SCAN+rVV10, VASP also relaxed the states that are stable or nearly so in a larger supercell, of 100 atoms whose images lie 14.0 Å apart, and corrected them likewise. That changed their energies by −0.13 eV at 0 and −0.08 eV at −1. In that cell they and the perfect crystal were last relaxed with four k-points in place of one, which by itself changed their energies by up to 0.02 eV, except that a state with a trapped or a widely spread carrier kept one, and takes that change from a state without it. One k-point had distorted the perfect crystal there, by 0.06 Å (root mean square), which the four undid. The first supercell keeps such a distortion, of 0.04 Å in r²SCAN+rVV10, so its structures are less sure. The results include those changes, while the structures are the first cell's. Any other charge takes the change of the nearest one that was repeated. Counting from the valence-band top, the first cell alone gave no level in the gap. A still larger cell might move the formation energy by up to as much again, either way.", "The defect is neutral at every Fermi level, with no level in the gap. No negative state was found to be stable in the gap (though the crossing (0/−1) lies only 0.31 eV inside the conduction band).", "At a charge of 0, it has 3 Te at 2.40 Å, where Ge had 6 Te at 2.81 to 3.23 Å (of which 3 Te are now 3.89 to 3.93 Å away), and lies 1.0 Å off the site.", "At a charge of −2 it or the atoms near it can rearrange, but the best such structure that was found misses being stable by 0.36 eV where it comes nearest: it has 4 Te at 2.50 to 2.61 Å, where Ge had 6 Te at 2.81 to 3.23 Å (of which 2 Te are now 3.64 Å away), and lies 0.5 Å off the site, and one Te atom has moved 0.7 Å towards the defect's site.", "At a charge of −1, where it isn't stable, the last carriers may be the band's own, which only so small a cell holds near the defect.", "The chemical potentials rest on energies at 0 K in r²SCAN+rVV10, by our DFT code, of the elements, the host and any competing phases, each relaxed within its symmetry and searched for lower magnetic states in small cells. Those phases were picked from lists of known and predicted crystals by earlier calculations and learned potentials' estimates, so one may have been missed. Unmeasured cells that seem to be only the host with a little of the guest weren't counted.", "The formation energy depends only on the difference between the two chemical potentials, and other pairs may give the same."], "on HSE06": ["Our DFT code then relaxed the perfect cell and three of the defect's structures in HSE06, on the same lattice but without dispersion forces. The perfect cell's atoms moved by up to 0.01 Å, which gained 0.01 eV, and the defect's structures were given the same moves beforehand. The valence-band top and the gap of 0.72 eV are HSE06's by our DFT code for the crystal's own cell, whose atoms were relaxed likewise, but on a k-mesh and with its symmetry kept. That hardly changed the gap.", "At each structure's end our DFT code searched for a lower electronic state, with the net spin free. The atoms were held in that search, so it can miss a state that is lower only once they have moved. For the states that count it found none more than 0.03 eV lower.", "With r²SCAN+rVV10, VASP also relaxed the states that are stable or nearly so in a larger supercell, of 100 atoms whose images lie 14.0 Å apart, and corrected them likewise. That changed their energies by −0.13 eV at 0 and −0.08 eV at −1. In that cell they and the perfect crystal were last relaxed with four k-points in place of one, which by itself changed their energies by up to 0.02 eV, except that a state with a trapped or a widely spread carrier kept one, and takes that change from a state without it. One k-point had distorted the perfect crystal there, by 0.06 Å (root mean square), which the four undid. The first supercell keeps such a distortion, of 0.04 Å in r²SCAN+rVV10, so its structures are less sure. HSE06 wasn't run in that cell, and its energies at those charges are given the same changes. Any other charge takes the change of the nearest one that was repeated.", "The defect is neutral at every Fermi level, with no level found in the gap. No positive state was found to be stable in the gap. No negative state was found to be stable in the gap (though the crossing (0/−2) lies only 0.12 eV inside the conduction band).", "Counting from the valence-band top, the study from r²SCAN+rVV10's energies, in the same gap, has no level in the gap.", "At a charge of 0, it has 3 Te at 2.39 Å, where Ge had 6 Te at 2.81 to 3.24 Å (of which 3 Te are now 3.92 to 3.96 Å away), and lies 1.0 Å off the site.", "At a charge of −2 it can rearrange, but the best such structure that was found misses being stable by 0.25 eV where it comes nearest: it has 4 Te at 2.50 to 2.58 Å, where Ge had 6 Te at 2.81 to 3.24 Å (of which 2 Te are now 3.64 Å away), and lies 0.5 Å off the site, and one Te atom has moved 0.8 Å towards the defect's site.", "The defect's own relaxation in HSE06 gained 0.01 eV at 0, 0.01 eV at −1 and 0.02 eV at −2."], "on DD-RSH-CAM": ["Our DFT code then relaxed the perfect cell and three of the defect's structures in DD-RSH-CAM, on the same lattice but without dispersion forces. The perfect cell's atoms moved by up to 0.01 Å, which gained 0.01 eV, and the defect's structures were given the same moves beforehand. The valence-band top and the gap of 0.54 eV are DD-RSH-CAM's by our DFT code for the crystal's own cell, whose atoms were relaxed likewise, but on a k-mesh and with its symmetry kept. That narrowed the gap by 0.01 eV. DD-RSH-CAM's share of exact exchange falls from 100% at short range to 3% at long range, which is the inverse of the crystal's electronic permittivity, and is half way between at 0.4 Å.", "At each structure's end our DFT code searched for a lower electronic state, with the net spin free. The atoms were held in that search, so it can miss a state that is lower only once they have moved. For the states that count it found none more than 0.03 eV lower.", "With r²SCAN+rVV10, VASP also relaxed the states that are stable or nearly so in a larger supercell, of 100 atoms whose images lie 14.0 Å apart, and corrected them likewise. That changed their energies by −0.13 eV at 0 and −0.08 eV at −1. In that cell they and the perfect crystal were last relaxed with four k-points in place of one, which by itself changed their energies by up to 0.02 eV, except that a state with a trapped or a widely spread carrier kept one, and takes that change from a state without it. One k-point had distorted the perfect crystal there, by 0.06 Å (root mean square), which the four undid. The first supercell keeps such a distortion, of 0.04 Å in r²SCAN+rVV10, so its structures are less sure. DD-RSH-CAM wasn't run in that cell, and its energies at those charges are given the same changes. Any other charge takes the change of the nearest one that was repeated.", "The defect is neutral at every Fermi level, with no level found in the gap. No positive state was found to be stable in the gap. No negative state was found to be stable in the gap (though the crossing (0/−1) lies only 0.27 eV inside the conduction band).", "Counting from the valence-band top, the study from r²SCAN+rVV10's energies, in HSE06's gap of 0.7 eV, has no level in the gap.", "At a charge of 0, it has 3 Te at 2.40 Å, where Ge had 6 Te at 2.82 to 3.22 Å (of which 3 Te are now 3.89 to 3.93 Å away), and lies 1.0 Å off the site.", "At a charge of −2 it can rearrange, but the best such structure that was found misses being stable by 0.29 eV where it comes nearest: it has 4 Te at 2.51 to 2.58 Å, where Ge had 6 Te at 2.82 to 3.22 Å (of which 2 Te are now 3.62 Å away), and lies 0.5 Å off the site, and one Te atom has moved 0.7 Å towards the defect's site.", "The defect's own relaxation in DD-RSH-CAM gained 0.01 eV at 0, 0.00 eV at −1 and 0.01 eV at −2."]}, "run_times": ["HSE06 single point, with a search for lower states, in our DFT code (50 atoms): 167 s on 8 vCPUs (AMD EPYC).", "HSE06 relaxation, with a search for lower states, in our DFT code (50 atoms): 144 s on 8 vCPUs (AMD EPYC).", "HSE06 band edges of the host in our DFT code (2 atoms): 6 s on 16 vCPUs (AMD EPYC).", "HSE06 relaxation of the host's own cell in our DFT code (2 atoms): 12 s on 8 vCPUs (AMD EPYC).", "HSE06 band edges of the host in our DFT code (2 atoms): 37 s on 8 vCPUs (Intel Xeon).", "HSE06 relaxation, with a search for lower states, in our DFT code, 3 runs (50 atoms): 12 to 30 s each on one H200.", "DD-RSH-CAM single point, with a search for lower states, in our DFT code (50 atoms): 220 s on 8 vCPUs (AMD EPYC).", "DD-RSH-CAM relaxation, with a search for lower states, in our DFT code (50 atoms): 124 s on 8 vCPUs (AMD EPYC).", "DD-RSH-CAM band edges of the host in our DFT code (2 atoms): 9 s on 16 vCPUs (AMD EPYC).", "DD-RSH-CAM relaxation of the host's own cell in our DFT code (2 atoms): 9 s on 8 vCPUs (AMD EPYC).", "DD-RSH-CAM band edges of the host in our DFT code (2 atoms): 42 s on 8 vCPUs (Intel Xeon).", "DD-RSH-CAM relaxation, with a search for lower states, in our DFT code, 3 runs (50 atoms): 16 to 22 s each on one H200.", "HSE06 single point of a reference in our DFT code, 2 runs (2 atoms): 12 to 16 s each on 8 vCPUs (AMD EPYC).", "r²SCAN+rVV10 single point, with a search for lower states, in our DFT code, 2 runs (50 atoms): 96 to 101 s each on 8 vCPUs (Intel Xeon).", "r²SCAN+rVV10 single point of a reference in our DFT code, 2 runs (2 atoms): 5 s each on 8 vCPUs (AMD EPYC, Intel Xeon)."]}